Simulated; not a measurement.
{"formula": "SiB3", "space_group": "Imma", "property": "electronic permittivity and Born charges", "method": {"name": "HSE06 perturbation theory, with the ions held, on the structure from r²SCAN", "program": "dft", "known_error": "In our tests of HSE06 on 19 crystals without moments, the electronic permittivity was typically 2% from the measured one, and at worst 35% too low."}, "notes": ["The indices and the reflectance, at normal incidence, hold well below the gap and above the vibrations, and the polarisability is by Clausius and Mossotti's relation. A single permittivity is a mean over directions, and the single index and the reflectance follow from the mean electronic permittivity. The principal indices are listed lowest first, and the birefringence is their spread.", "Tensors have x along a and y in the plane of a and b, and a Born tensor is that of the atom at its site's listed position, with a row for each direction of the field. An element's sites are numbered in the structure's order.", "The structure's stability wasn't tested in HSE06.", "The remaining notes are on the crystal's structure and ground state.", "The gap in r²SCAN is typically 20 to 30% too narrow, by our tests."], "structure": {"cell": {"a": 8.364, "b": 12.555, "c": 6.205}, "sites": [["Si", "8h", 0, 0.1546, 0.0025], ["Si", "8i", 0.2315, 0.25, 0.5637], ["B", "8h", 0, 0.0691, 0.7287], ["B", "8h", 0, 0.0744, 0.2764], ["B", "16j", 0.1107, 0.1126, 0.5027], ["B", "16j", 0.1749, 0.0016, 0.3447]], "relaxed_in": "r²SCAN", "starting_structure": "a calculated one from the Materials Project"}, "values": {"electronic_permittivity": 9.62, "refractive_index": 3.1, "principal_refractive_indices": [2.829, 3.143, 3.311], "birefringence": 0.483, "reflectance_below_the_gap": 0.262, "electronic_polarisability_Å3_per_formula_unit": 7.21, "electronic_permittivity_tensor": [[11.0, 0, 0], [0, 9.88, 0], [0, 0, 8.0]], "born_charges_e": [{"site": "Si1", "mean": 1.63, "tensor": [[2.24, 0, 0], [0, 1.75, -0.53], [0, -0.54, 0.9]]}, {"site": "Si2", "mean": 0.29, "tensor": [[0.47, 0, -0.59], [0, -0.29, 0], [0.06, 0, 0.68]]}, {"site": "B1", "mean": -0.7, "tensor": [[-1.14, 0, 0], [0, -0.63, 0.52], [0, 0.22, -0.34]]}, {"site": "B2", "mean": -0.5, "tensor": [[-1.02, 0, 0], [0, -0.46, -0.5], [0, -0.31, -0.02]]}, {"site": "B3", "mean": -0.19, "tensor": [[-0.3, 1.39, 0.28], [0, 0.22, 0.23], [0.02, 0.12, -0.5]]}, {"site": "B4", "mean": -0.16, "tensor": [[0.03, -0.1, -0.44], [0.07, -0.41, 0.02], [-0.2, 0.05, -0.11]]}]}, "ground_state": {"method": "r²SCAN", "program": "dft", "energy_above_hull_meV_per_atom": 0, "magnetic_order": "none"}, "notes_on_the_results": {"notes": ["The field's k-mesh was a little too coarse. So the response is corrected by two thirds of the change that r²SCAN shows from that mesh to a converged one, since HSE06's electronic permittivity changed by about that share in our tests. Uncorrected, its mean is 9.54."]}, "run_times": {"this_property": ["HSE06 single point (32 atoms, 16 k-points): 30 s on 16 vCPUs (AMD EPYC).", "HSE06 DFPT permittivity and Born charges with their ground state, 2 runs (32 atoms): 14 min (16 k-points) and 5.4 h (75 k-points) on 16 vCPUs (Intel Xeon).", "r²SCAN DFPT permittivity and Born charges with their ground state, 3 runs (32 atoms): from 63 s (16 k-points) to 2.2 min (72 k-points, 192-point k-mesh for the field's response in a reduced basis) on 16 vCPUs, summing to 4.3 min.", "Together these used 92 vCPU-hours."]}}